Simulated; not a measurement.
{"formula": "VPS4", "space_group": "C2/m", "property": "band gap and magnetic moments under pressure", "method": {"name": "r²SCAN+rVV10, from cells of slightly less and more volume with the shape and atoms relaxed, at 0 K", "program": "dft", "known_error": "In our tests of r²SCAN on nine mostly stiff crystals without moments, the gap's dE/d ln V was on average 1.0 eV from the measured one and its dE/dP 7 meV per GPa, though a soft crystal's error per GPa can be many times that, and those tests say nothing of a magnet's slopes."}, "notes": ["Its molecules, chains or layers are only weakly bound to one another, so the modulus, and any slope per GPa, is rough.", "The remaining notes are on the crystal's structure and ground state.", "Without a U, the gap in r²SCAN+rVV10 of a compound with moments on an open d shell can be several times too narrow.", "r²SCAN+rVV10 can choose the wrong magnetic order, or give one to a crystal that really has none."], "caution": "Some of these results are doubtful; see the notes after them.", "values": {"gap_slope_with_pressure_meV_per_GPa": null, "gap_slope_with_log_volume_eV": null, "least_direct_gap_slope_with_log_volume_eV": 0.01, "log_moment_slope_with_log_volume": 0.22, "hydrostatic_bulk_modulus_GPa": 24.4}, "structure": {"cell": {"a": 10.899, "b": 7.277, "c": 6.225, "beta": 91.45}, "sites": [["V", "4g", 0, 0.247, 0], ["P", "4i", 0.3013, 0, 0.1685], ["S", "4i", 0.1098, 0, 0.1981], ["S", "4i", 0.3671, 0, 0.8604], ["S", "8j", 0.1313, 0.2646, 0.699]], "relaxed_in": "r²SCAN+rVV10", "starting_structure": "a calculated one from the Open Quantum Materials Database"}, "ground_state": {"method": "r²SCAN+rVV10", "program": "dft", "energy_above_hull_meV_per_atom": 0, "band_gap_eV": 0.59, "magnetic_order": "antiferromagnetic"}, "notes_on_the_results": {"notes": ["With 2% less and more volume (steps of 0.02 in ln V), and the shape and atoms relaxed, in the same magnetic order, the pressure changes by +0.54 and −0.43 GPa, which is a bulk modulus of 24.4 GPa. Each 1% of volume changes a by 0.05%, b by 0.24% and c by 0.71%, and the angles too.", "The r²SCAN+rVV10 gap changes by −19 meV when squeezed and by +6 meV when stretched. Those make no single slope, as the top of the valence bands moves to another k-point when stretched. The squeezed side alone gives a dE/d ln V of 0.93 eV and the stretched side 0.32, and neither counts as a result.", "The least direct gap changes by −4 meV when squeezed and by −4 meV when stretched, so its dE/d ln V is 0.01 eV and its dE/dP is −0.5 meV per GPa. The two sides differ, so that slope is rough.", "The integral of the spin density's size, which is 0.37 μB per atom, changes by −0.46% when squeezed and by +0.43% when stretched, so d ln m/d ln V is 0.22.", "Its elastic constants didn't settle whether the structure is mechanically stable, and these results are for it with its symmetry kept.", "A slope of under 1 eV in the volume is within the method's error, so even its sign is unsure."]}, "run_times": {"this_property": ["r²SCAN+rVV10 relaxation in a fixed cell, 9 runs (24 atoms, 75 k-points, spin-polarised): from 30 s (1 step) to 2.3 min (3 steps) on 16 vCPUs (AMD EPYC), summing to 9.9 min.", "r²SCAN+rVV10 single point with band energies, 3 runs (24 atoms, 75 k-points, spin-polarised): from 24 s (bands at 52 k-points) to 29 s (bands at 51 k-points) on 16 vCPUs (AMD EPYC), summing to 79 s.", "Together these used 3.0 vCPU-hours."]}}